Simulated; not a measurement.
{"material": "Co(0001) on Zr-ended CaZrO₃(010) (orthorhombic perovskite structure)", "family": "metal films on oxides and halides", "design": {"metal": "Co(0001)", "substrate": "CaZrO3(010):Zr"}, "interface": "Co(0001) on Zr-ended CaZrO₃(010) (orthorhombic perovskite structure)", "metal_structure": "hcp", "model": "A clean film on a clean face, at 0 K. It is strained to a common cell with at least six of its atoms to a layer, and never to a smaller one or a multiple of that, even where the two lattices match, so it usually meets the face at many different sites. The work of adhesion is the work to part them, or twice the metal's surface energy if that is less. The contact angle follows from it by the Young–Dupré equation.", "method": "r²SCAN+rVV10 with PAW at 450 eV, in the DFT code. The learned potential PET-MAD searched for the face's reconstruction and the film's placing, and DFT relaxed the lowest that it found, with the ceramic's lower half held and the film's outer layers rigid. There is no dipole correction. Each material's crystal and surface energy, and an insulator's band edges, were calculated once beforehand, and aren't among this design's timed runs.", "check_against_measurements": {"summary": "The work of adhesion was compared with published wetting, mostly read at second hand (Harding 1970, Ogino 1973, Li 1992, Gladkikh 2015, and others). Nearly all is of liquid drops, whose works were divided by 0.78, the median ratio of the liquids' measured tensions to the calculated surface energies. On 46 pairs, changes were 0.73 J/m² off, against 0.84 for predicting none, but changes of substrate alone were no better than predicting none, and Fe, Co and Ni on silica came out about 1 J/m² too low. So the least change is supported only for a change of metal. A single contact angle, fitted to all pairs, does better, at 0.60. Pairs that reacted in the laboratory were left out, though some are allowed here, such as Ti on MgO. The angle was not scored, and the height and the barrier are unchecked. Three pairs that were found later, on Y₂O₃ and BaTiO₃, were missed by 0.4 to 0.6 J/m², and leave those figures nearly as they are. Only 16 of the listed crystals were compared, so the rest are unchecked, as are films of Sb, Bi and compounds.", "properties": {"work of adhesion": {"bar": "missed, with an error in a change of 0.73 J/m² where at most 0.45 was allowed, and 73% of signs right where 80% were needed", "least_change_taken_as_resolved": "0.8 J/m²"}}, "failed": {"a work of adhesion's change between two substrates": "an error in a change of 0.68 J/m², against a bar of 0.45 and 0.60 for predicting no change"}}, "known_limit": "The work to part is the strained film's, while the metal's surface energy is the unstrained one. The contact angle, the cap on the work of adhesion and any interface energy therefore mix the two, and may be biased where the strain changes the film's area by over 5%, as it does in this cell. The size of that bias wasn't calculated.", "warnings": ["This face's ending names its highest atoms, or an ionic crystal's highest cation, which needn't make up its whole outer plane.", "The pair was screened for reactions by a potential with no spin, which can miss this metal's."], "caution": "Some of these results are doubtful; see the notes after them.", "work_of_adhesion_J_per_m2": 1.6, "work_to_part_J_per_m2": 1.6, "work_to_part_before_sides_relax_J_per_m2": 2.44, "work_to_part_by_PET_MAD_J_per_m2": 1.64, "given_back_as_sides_relax_J_per_m2": {"film": 0.3, "ceramic": 0.54}, "contact_angle_degrees": 112, "metal_surface_energy_J_per_m2": 2.55, "ceramic_surface_energy_mean_of_both_faces_J_per_m2": 1.48, "first_layer_above_highest_ceramic_atom_angstrom": 1.6, "first_layer_to_nearest_ceramic_atom": {"Co–Ca": {"least_angstrom": 4.02, "mean_angstrom": 4.84, "film_atoms": 20, "film_atoms_near_the_least": 2, "near_means_within_angstrom": 0.35}, "Co–O": {"least_angstrom": 1.89, "mean_angstrom": 2.72, "film_atoms": 20, "film_atoms_near_the_least": 8, "near_means_within_angstrom": 0.35}, "Co–Zr": {"least_angstrom": 2.78, "mean_angstrom": 3.14, "film_atoms": 20, "film_atoms_near_the_least": 11, "near_means_within_angstrom": 0.35}}, "in_the_top_angstrom_of_a_cell_of_the_bare_face": "4 O and 2 Zr", "area_angstrom2": 96.1, "film_principal_strains": [-0.0196, -0.0685], "angle_as_laid_between_film_shortest_in_plane_bond_and_face_shortest_repeat_degrees": 14.5, "k_mesh": [3, 2, 1], "electron_barrier_with_HSE06_edges_eV": 2.33, "ceramic_HSE06_gap_on_its_mesh_eV": 5.66, "barrier_range_over_the_middle_atoms_eV": 0.21, "barrier_definition": "The bulk's HSE06 conduction edge, lined up on the electrostatic potential at the slab's middle atoms, less the slab's r²SCAN+rVV10 Fermi level. The range is the span of those atoms' line-ups. That span is between single sites of a thin, relaxed slab, and isn't the mean's error. In 173 test designs the innermost atoms alone moved the mean by at most about 0.25 eV.", "bulk_HSE06_and_r2SCAN_edges_seconds_on_16_CPUs": 69, "crystals": ["CaZrO₃ is indexed in Pnma, with a = 5.755 Å, b = 7.991 Å, c = 5.565 Å, as DFT relaxed it. It started from the Crystallography Open Database's entry 1532747, which PET-MAD relaxed first."], "structure_relaxed_by_PET_MAD": {"cell_angstrom": [[5.565, 5.755, 0.0], [-11.13, 5.755, 0.0], [0.0, 0.0, 33.413]], "elements": ["Ca", "Ca", "Ca", "Ca", "Ca", "Ca", "O", "O", "O", "O", "O", "O", "O", "O", "O", "O", "O", "O", "Zr", "Zr", "Zr", "Zr", "Zr", "Zr", "O", "O", "O", "O", "O", "O", "Ca", "Ca", "Ca", "Ca", "Ca", "Ca", "O", "O", "O", "O", "O", "O", "O", "O", "O", "O", "O", "O", "Zr", "Zr", "Zr", "Zr", "Zr", "Zr", "O", "O", "O", "O", "O", "O", "Ca", "Ca", "Ca", "Ca", "Ca", "Ca", "O", "O", "O", "O", "O", "O", "O", "O", "O", "O", "O", "O", "Zr", "Zr", "Zr", "Zr", "Zr", "Zr", "O", "O", "O", "O", "O", "O", "Ca", "Ca", "Ca", "Ca", "Ca", "Ca", "O", "O", "O", "O", "O", "O", "O", "O", "O", "O", "O", "O", "Zr", "Zr", "Zr", "Zr", "Zr", "Zr", "O", "O", "O", "O", "O", "O", "Co", "Co", "Co", "Co", "Co", "Co", "Co", "Co", "Co", "Co", "Co", "Co", "Co", "Co", "Co", "Co", "Co", "Co", "Co", "Co", "Co", "Co", "Co", "Co", "Co", "Co", "Co", "Co", "Co", "Co", "Co", "Co", "Co", "Co", "Co", "Co", "Co", "Co", "Co", "Co", "Co", "Co", "Co", "Co", "Co", "Co", "Co", "Co", "Co", "Co", "Co", "Co", "Co", "Co", "Co", "Co", "Co", "Co", "Co", "Co", "Co", "Co", "Co", "Co", "Co", "Co", "Co", "Co", "Co", "Co", "Co", "Co", "Co", "Co", "Co", "Co", "Co", "Co", "Co", "Co"], "positions_angstrom": [[-2.648, 6.112, 5.663], [-8.213, 6.112, 5.663], [2.917, 6.112, 5.663], [-5.7, 8.99, 5.663], [-0.135, 3.235, 5.663], [-5.7, 3.235, 5.663], [-2.242, 8.337, 5.5], [-7.806, 8.337, 5.5], [-2.242, 2.582, 5.5], [-6.106, 5.46, 5.5], [5.023, 5.46, 5.5], [-0.542, 5.46, 5.5], [-3.823, 10.406, 7.01], [1.742, 4.65, 7.01], [-3.823, 4.65, 7.01], [-4.525, 7.528, 7.01], [1.04, 1.773, 7.01], [1.04, 7.528, 7.01], [-2.801, 8.65, 7.43], [2.763, 2.894, 7.43], [-2.801, 2.894, 7.43], [-5.546, 5.772, 7.43], [-11.111, 5.772, 7.43], [0.019, 5.772, 7.43], [-1.744, 6.832, 7.862], [-7.308, 6.832, 7.862], [-1.744, 1.076, 7.862], [-6.604, 3.954, 7.862], [-6.604, 9.709, 7.862], [-1.039, 3.954, 7.862], [-8.279, 5.451, 9.476], [2.85, 5.451, 9.476], [-2.714, 5.451, 9.476], [-0.068, 8.329, 9.476], [-5.633, 8.329, 9.476], [-0.068, 2.574, 9.476], [-3.382, 8.876, 9.471], [2.183, 3.121, 9.471], [-3.382, 3.121, 9.471], [-4.966, 5.999, 9.471], [-10.53, 5.999, 9.471], [0.599, 5.999, 9.471], [-6.661, 4.028, 11.0], [-6.661, 9.783, 11.0], [-1.097, 4.028, 11.0], [-1.686, 6.906, 11.0], [-7.251, 6.906, 11.0], [-1.686, 1.15, 11.0], [-5.562, 5.753, 11.458], [-5.562, 11.509, 11.458], [0.003, 5.753, 11.458], [-2.786, 8.631, 11.458], [2.779, 2.876, 11.458], [-2.786, 2.876, 11.458], [-4.469, 7.484, 11.929], [1.096, 1.729, 11.929], [1.096, 7.484, 11.929], [-3.878, 10.362, 11.929], [1.687, 4.607, 11.929], [-3.878, 4.607, 11.929], [-2.847, 6.046, 13.474], [-8.411, 6.051, 13.483], [2.712, 6.046, 13.474], [-5.504, 8.93, 13.479], [0.065, 3.174, 13.476], [-5.488, 3.165, 13.478], [-2.192, 8.394, 13.486], [-7.753, 8.394, 13.457], [-2.187, 2.623, 13.475], [-6.157, 5.493, 13.465], [4.976, 5.513, 13.478], [-0.599, 5.512, 13.474], [-3.858, 10.371, 15.063], [1.683, 4.61, 15.018], [-3.87, 4.595, 15.018], [-4.475, 7.492, 15.033], [1.087, 1.72, 15.026], [1.088, 7.48, 15.042], [-2.774, 8.623, 15.48], [2.774, 2.882, 15.46], [-2.772, 2.865, 15.487], [-5.556, 5.746, 15.462], [-0.011, 0.003, 15.482], [-0.013, 5.753, 15.488], [-1.719, 6.879, 15.913], [-7.261, 6.886, 15.832], [-1.699, 1.121, 15.931], [-6.657, 4.013, 15.93], [-6.647, 9.762, 15.875], [-1.075, 4.0, 15.918], [-8.265, 5.481, 17.366], [2.814, 5.44, 17.48], [-2.738, 5.434, 17.496], [-0.034, 8.349, 17.517], [-5.65, 8.348, 17.431], [-0.055, 2.623, 17.541], [-3.424, 8.911, 17.54], [2.203, 3.11, 17.459], [-3.361, 3.113, 17.49], [-4.984, 5.996, 17.469], [-10.531, 5.94, 17.529], [0.58, 5.965, 17.502], [-6.865, 4.191, 18.887], [-6.716, 9.885, 18.88], [-1.23, 4.146, 18.946], [-1.626, 6.995, 18.836], [-7.171, 7.034, 18.769], [-1.657, 1.246, 18.912], [-5.666, 5.762, 19.453], [-11.273, 5.791, 19.472], [-0.037, 5.714, 19.52], [-2.694, 8.52, 19.45], [2.853, 2.828, 19.476], [-2.808, 2.876, 19.538], [-4.454, 7.506, 19.865], [1.058, 1.767, 19.692], [0.904, 7.658, 19.691], [-3.836, 10.513, 20.555], [1.698, 4.603, 19.76], [-3.956, 4.654, 19.769], [-11.167, 11.608, 22.11], [-12.792, 13.334, 22.015], [-3.342, 9.325, 21.985], [-5.651, 8.698, 21.979], [-7.264, 10.456, 22.017], [-8.902, 12.182, 22.027], [-10.578, 13.804, 21.517], [-12.215, 15.619, 21.906], [-5.026, 11.008, 21.967], [-6.698, 12.767, 22.02], [-8.38, 14.46, 22.125], [-9.972, 16.162, 21.653], [-0.606, 12.184, 22.052], [-2.773, 11.595, 21.771], [-4.505, 13.365, 21.589], [-6.192, 15.084, 21.96], [-7.813, 16.791, 22.016], [-15.077, 12.81, 21.675], [-2.278, 13.91, 22.073], [-9.507, 9.957, 21.646], [-9.832, 11.126, 23.929], [-11.512, 12.905, 23.961], [-13.168, 14.618, 23.913], [-4.267, 8.258, 23.875], [-5.943, 9.995, 23.902], [-7.615, 11.738, 23.938], [-9.302, 13.439, 23.953], [-10.918, 15.158, 23.736], [-3.715, 10.592, 23.989], [-5.383, 12.313, 23.888], [-7.034, 14.035, 23.973], [-8.744, 15.785, 23.964], [-10.38, 17.459, 23.843], [-1.493, 11.144, 23.893], [-3.178, 12.861, 23.889], [-4.802, 14.589, 23.757], [-6.513, 16.322, 23.946], [-13.75, 12.319, 23.904], [-0.93, 13.465, 23.97], [-8.189, 9.433, 23.948], [-11.134, 11.564, 25.91], [-12.803, 13.291, 25.91], [-3.343, 9.262, 25.91], [-5.569, 8.686, 25.91], [-7.238, 10.413, 25.91], [-8.908, 12.14, 25.91], [-10.577, 13.866, 25.91], [-12.247, 15.593, 25.91], [-5.013, 10.989, 25.91], [-6.682, 12.715, 25.91], [-8.351, 14.442, 25.91], [-10.021, 16.168, 25.91], [-0.561, 12.14, 25.91], [-2.787, 11.564, 25.91], [-4.456, 13.291, 25.91], [-6.126, 15.017, 25.91], [-7.795, 16.744, 25.91], [-15.029, 12.715, 25.91], [-2.23, 13.866, 25.91], [-9.464, 9.838, 25.91], [-9.835, 11.18, 27.913], [-11.505, 12.907, 27.913], [-13.174, 14.634, 27.913], [-4.271, 8.303, 27.913], [-5.94, 10.029, 27.913], [-7.609, 11.756, 27.913], [-9.279, 13.483, 27.913], [-10.948, 15.209, 27.913], [-3.714, 10.605, 27.913], [-5.384, 12.332, 27.913], [-7.053, 14.058, 27.913], [-8.722, 15.785, 27.913], [-10.392, 17.511, 27.913], [-1.488, 11.18, 27.913], [-3.158, 12.907, 27.913], [-4.827, 14.634, 27.913], [-6.496, 16.36, 27.913], [-13.731, 12.332, 27.913], [-0.932, 13.483, 27.913], [-8.166, 9.454, 27.913]]}, "structure_relaxed_by_DFT": {"cell_angstrom": [[5.565, 5.755, 0.0], [-11.13, 5.755, 0.0], [0.0, 0.0, 33.413]], "elements": ["Ca", "Ca", "Ca", "Ca", "Ca", "Ca", "O", "O", "O", "O", "O", "O", "O", "O", "O", "O", "O", "O", "Zr", "Zr", "Zr", "Zr", "Zr", "Zr", "O", "O", "O", "O", "O", "O", "Ca", "Ca", "Ca", "Ca", "Ca", "Ca", "O", "O", "O", "O", "O", "O", "O", "O", "O", "O", "O", "O", "Zr", "Zr", "Zr", "Zr", "Zr", "Zr", "O", "O", "O", "O", "O", "O", "Ca", "Ca", "Ca", "Ca", "Ca", "Ca", "O", "O", "O", "O", "O", "O", "O", "O", "O", "O", "O", "O", "Zr", "Zr", "Zr", "Zr", "Zr", "Zr", "O", "O", "O", "O", "O", "O", "Ca", "Ca", "Ca", "Ca", "Ca", "Ca", "O", "O", "O", "O", "O", "O", "O", "O", "O", "O", "O", "O", "Zr", "Zr", "Zr", "Zr", "Zr", "Zr", "O", "O", "O", "O", "O", "O", "Co", "Co", "Co", "Co", "Co", "Co", "Co", "Co", "Co", "Co", "Co", "Co", "Co", "Co", "Co", "Co", "Co", "Co", "Co", "Co", "Co", "Co", "Co", "Co", "Co", "Co", "Co", "Co", "Co", "Co", "Co", "Co", "Co", "Co", "Co", "Co", "Co", "Co", "Co", "Co", "Co", "Co", "Co", "Co", "Co", "Co", "Co", "Co", "Co", "Co", "Co", "Co", "Co", "Co", "Co", "Co", "Co", "Co", "Co", "Co", "Co", "Co", "Co", "Co", "Co", "Co", "Co", "Co", "Co", "Co", "Co", "Co", "Co", "Co", "Co", "Co", "Co", "Co", "Co", "Co"], "positions_angstrom": [[-2.648, 6.112, 5.663], [-8.213, 6.112, 5.663], [2.917, 6.112, 5.663], [-5.7, 8.99, 5.663], [-0.135, 3.235, 5.663], [-5.7, 3.235, 5.663], [-2.242, 8.337, 5.5], [-7.806, 8.337, 5.5], [-2.242, 2.582, 5.5], [-6.106, 5.46, 5.5], [5.023, 5.46, 5.5], [-0.542, 5.46, 5.5], [-3.823, 10.406, 7.01], [1.742, 4.65, 7.01], [-3.823, 4.65, 7.01], [-4.525, 7.528, 7.01], [1.04, 1.773, 7.01], [1.04, 7.528, 7.01], [-2.801, 8.65, 7.43], [2.763, 2.894, 7.43], [-2.801, 2.894, 7.43], [-5.546, 5.772, 7.43], [-11.111, 5.772, 7.43], [0.019, 5.772, 7.43], [-1.744, 6.832, 7.862], [-7.308, 6.832, 7.862], [-1.744, 1.076, 7.862], [-6.604, 3.954, 7.862], [-6.604, 9.709, 7.862], [-1.039, 3.954, 7.862], [-8.279, 5.451, 9.476], [2.85, 5.451, 9.476], [-2.714, 5.451, 9.476], [-0.068, 8.329, 9.476], [-5.633, 8.329, 9.476], [-0.068, 2.574, 9.476], [-3.382, 8.876, 9.471], [2.183, 3.121, 9.471], [-3.382, 3.121, 9.471], [-4.966, 5.999, 9.471], [-10.53, 5.999, 9.471], [0.599, 5.999, 9.471], [-6.661, 4.028, 11.0], [-6.661, 9.783, 11.0], [-1.097, 4.028, 11.0], [-1.686, 6.906, 11.0], [-7.251, 6.906, 11.0], [-1.686, 1.15, 11.0], [-5.562, 5.753, 11.458], [-5.562, 11.509, 11.458], [0.003, 5.753, 11.458], [-2.786, 8.631, 11.458], [2.779, 2.876, 11.458], [-2.786, 2.876, 11.458], [-4.469, 7.484, 11.929], [1.096, 1.729, 11.929], [1.096, 7.484, 11.929], [-3.878, 10.362, 11.929], [1.687, 4.607, 11.929], [-3.878, 4.607, 11.929], [-2.853, 6.052, 13.455], [-8.416, 6.062, 13.466], [2.701, 6.054, 13.452], [-5.494, 8.938, 13.463], [0.075, 3.182, 13.462], [-5.477, 3.168, 13.464], [-2.179, 8.395, 13.48], [-7.744, 8.402, 13.452], [-2.175, 2.624, 13.473], [-6.163, 5.496, 13.459], [4.966, 5.52, 13.474], [-0.607, 5.522, 13.471], [-3.855, 10.38, 15.037], [1.68, 4.621, 14.994], [-3.863, 4.601, 15.01], [-4.47, 7.501, 15.017], [1.094, 1.729, 15.014], [1.099, 7.487, 15.03], [-2.766, 8.631, 15.454], [2.778, 2.901, 15.432], [-2.758, 2.873, 15.465], [-5.554, 5.753, 15.43], [-0.01, 0.007, 15.454], [-0.015, 5.763, 15.466], [-1.709, 6.9, 15.926], [-7.244, 6.91, 15.83], [-1.672, 1.144, 15.958], [-6.658, 4.03, 15.927], [-6.651, 9.777, 15.871], [-1.076, 4.015, 15.918], [-8.241, 5.481, 17.332], [2.825, 5.475, 17.497], [-2.729, 5.45, 17.495], [-0.039, 8.361, 17.508], [-5.647, 8.344, 17.388], [-0.061, 2.598, 17.518], [-3.436, 8.933, 17.507], [2.192, 3.127, 17.432], [-3.337, 3.088, 17.482], [-4.967, 6.001, 17.438], [-10.503, 5.924, 17.501], [0.574, 5.976, 17.482], [-6.84, 4.195, 18.876], [-6.707, 9.872, 18.868], [-1.21, 4.147, 18.937], [-1.638, 7.032, 18.878], [-7.176, 7.028, 18.75], [-1.611, 1.226, 18.979], [-5.636, 5.778, 19.382], [-11.17, 5.723, 19.418], [-0.032, 5.731, 19.455], [-2.753, 8.594, 19.402], [2.843, 2.835, 19.38], [-2.777, 2.874, 19.473], [-4.472, 7.518, 19.805], [1.073, 1.766, 19.639], [0.958, 7.627, 19.649], [-3.892, 10.437, 20.396], [1.699, 4.621, 19.703], [-3.943, 4.645, 19.694], [-11.191, 11.614, 22.232], [-12.791, 13.353, 22.186], [-3.308, 9.333, 22.118], [-5.648, 8.697, 22.109], [-7.274, 10.444, 22.173], [-8.932, 12.167, 22.192], [-10.567, 13.764, 21.463], [-12.14, 15.597, 22.043], [-5.009, 11.004, 22.12], [-6.699, 12.767, 22.169], [-8.424, 14.463, 22.274], [-9.939, 16.147, 21.616], [-0.596, 12.162, 22.195], [-2.75, 11.606, 21.754], [-4.54, 13.346, 21.539], [-6.178, 15.083, 22.095], [-7.852, 16.817, 22.194], [-15.078, 12.807, 21.667], [-2.339, 13.897, 22.194], [-9.497, 9.977, 21.6], [-9.838, 11.059, 24.101], [-11.51, 12.855, 24.165], [-13.191, 14.583, 24.18], [-4.281, 8.197, 23.998], [-5.956, 9.954, 24.125], [-7.615, 11.691, 24.166], [-9.316, 13.395, 24.149], [-10.928, 15.105, 23.956], [-3.728, 10.527, 24.112], [-5.388, 12.275, 24.091], [-7.058, 13.996, 24.183], [-8.758, 15.739, 24.16], [-10.374, 17.408, 24.02], [-1.512, 11.096, 24.088], [-3.193, 12.788, 24.013], [-4.814, 14.532, 23.923], [-6.513, 16.275, 24.179], [-13.759, 12.294, 24.124], [-0.956, 13.413, 24.186], [-8.208, 9.394, 24.134], [-11.132, 11.573, 26.213], [-12.801, 13.3, 26.213], [-3.341, 9.271, 26.213], [-5.567, 8.696, 26.213], [-7.236, 10.422, 26.213], [-8.906, 12.149, 26.213], [-10.575, 13.876, 26.213], [-12.244, 15.602, 26.213], [-5.01, 10.998, 26.213], [-6.68, 12.724, 26.213], [-8.349, 14.451, 26.213], [-10.019, 16.178, 26.213], [-0.558, 12.149, 26.213], [-2.784, 11.573, 26.213], [-4.454, 13.3, 26.213], [-6.123, 15.026, 26.213], [-7.793, 16.753, 26.213], [-15.027, 12.724, 26.213], [-2.228, 13.876, 26.213], [-9.462, 9.847, 26.213], [-9.833, 11.19, 28.217], [-11.502, 12.916, 28.217], [-13.172, 14.643, 28.217], [-4.268, 8.312, 28.217], [-5.938, 10.039, 28.217], [-7.607, 11.765, 28.217], [-9.277, 13.492, 28.217], [-10.946, 15.218, 28.217], [-3.712, 10.614, 28.217], [-5.381, 12.341, 28.217], [-7.051, 14.067, 28.217], [-8.72, 15.794, 28.217], [-10.39, 17.52, 28.217], [-1.486, 11.19, 28.217], [-3.155, 12.916, 28.217], [-4.825, 14.643, 28.217], [-6.494, 16.369, 28.217], [-13.728, 12.341, 28.217], [-0.929, 13.492, 28.217], [-8.164, 9.463, 28.217]]}, "notes_on_the_results": {"warnings": ["The ceramic's top, from which the height is taken, is at its highest O, and 0.55 Å above the bare face's. Of the atoms in its outer 1 Å, 1 of 12 O has risen by 0.55 Å, 1 of 6 Zr has risen by 0.10 Å and 8 of 12 O have sunk by 0.12 to 0.27 Å. The rest have kept their heights within 0.1 Å."]}, "run_times": ["search of a film's placings with PET-MAD (200 atoms): 145 s on 16 vCPUs (Intel Xeon).", "r²SCAN+rVV10 relaxation of a slab (200 atoms): 1,570 s on 60 vCPUs (Intel Xeon).", "r²SCAN+rVV10 relaxation of a slab, 4 runs (80 to 120 atoms): 135 to 3,587 s each on 16 vCPUs (AMD EPYC, Intel Xeon).", "r²SCAN+rVV10 levels of a slab (200 atoms): 232 s on 60 vCPUs (AMD EPYC)."]}